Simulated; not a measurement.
{"formula": "ScPSe2S2", "space_group": "P-1", "property": "lattice thermal conductivity", "of": {"temperature_K": 300}, "method": {"name": "the phonons' Boltzmann equation with three-phonon, four-phonon and isotope scattering, and wave-like tunnelling between branches, on forces from r²SCAN+rVV10", "program": "The DFT code, phono3py 4.13 and FourPhonon 1.3, with our own scripts for the force constants", "known_error": "In our test of r²SCAN+rVV10 near 300 K on 14 crystals of layers or chains, and none of molecules, it was typically a factor of 1.4 from the measured value, and mostly too high."}, "notes": ["Se and S are ordered here on sites with like surroundings, over which a real sample may mix them at random. The conductivity is the ordered model's. Scattering by disorder is left out, so the disordered alloy's may be several times lower, above all where it mixes unlike masses.", "The conductivity is a mean over directions, for the perfect lattice as it is at 0 K, whether or not that survives to this temperature.", "The force constants were fitted to the forces in 142 randomly displaced supercells, with Born charges found by perturbation theory with r²SCAN.", "Across weak bonds the value is the least sure: in three layered crystals, other random supercells moved it by 11 to 24%, and the ratio of the best direction to the worst by up to 37%.", "The strongest bonds set the cubic forces' share, which says little of a loosely held atom.", "The carriers' medians are weighted by the heat that each mode carries, and that of the free path needn't be the product of the other two. These medians follow whichever modes still carry the heat, so more scattering can raise them.", "The carriers' speed along a direction is only its part that way, and the figures that name no direction are of the mean.", "Branches are counted from the lowest at each wavevector.", "The phonons' mesh has 729 wavevectors, and a listed mode's share of the heat is that of all its equivalent wavevectors together. The modes nearest Γ also stand for the longer waves that the mesh misses, so their shares, and those of the lowest frequencies, depend on the mesh.", "Tunnelling between branches is in the conductivity, and is left out of the shares of the heat and of the medians.", "An element's sites are numbered in the order in which the structure lists them.", "Wavevectors q are in the reciprocal axes of the conventional cell.", "The remaining notes are on the crystal's structure and ground state.", "The gap in r²SCAN+rVV10 is typically 20 to 30% too narrow, by our tests."], "structure": {"cell": {"a": 6.437, "b": 6.606, "c": 6.938, "alpha": 84.02, "beta": 88.75, "gamma": 78.58}, "sites": [["Sc", "2i", 0.2077, 0.1918, 0.0655], ["P", "2i", 0.3136, 0.7714, 0.8152], ["Se", "2i", 0.0689, 0.0559, 0.7385], ["Se", "2i", 0.4102, 0.2715, 0.3719], ["S", "2i", 0.1261, 0.5531, 0.8098], ["S", "2i", 0.4148, 0.7874, 0.0916]], "relaxed_in": "r²SCAN+rVV10", "starting_structure": "a calculated one from the Open Quantum Materials Database"}, "values": {"conductivity_W_per_m_K": 2.2, "conductivity_by_axis_W_per_m_K": {"a": 3.4, "b": 2.3, "c": 0.85}, "principal_conductivities_W_per_m_K": [0.82, 2.3, 3.4], "isotopically_pure_conductivity_W_per_m_K": 2.2, "conductivity_in_100_nm_grains_W_per_m_K": 1.6, "conductivity_by_axis_within_one_100_nm_grain_W_per_m_K": {"a": 2.5, "b": 1.7, "c": 0.59}, "frequency_below_which_heat_is_carried_in_100_nm_grains_cm-1": {"50%": 41, "90%": 141}, "percent_of_heat_by_the_lowest_three_branches_in_100_nm_grains": 75, "lattice_thermal_diffusivity_mm2_per_s": 1.4, "isochoric_heat_capacity_MJ_per_m3_K": 1.53, "heat_carriers": {"median_free_path_nm": 32, "median_speed_km_per_s": 2.0, "median_lifetime_ps": 13, "percent_of_heat_capacity_that_carries_half_the_heat": 1.0}, "heat_carriers_along_the_best_direction": {"median_speed_km_per_s": 1.8, "median_lifetime_ps": 13, "percent_of_heat_capacity_that_carries_half_the_heat": 0.75}, "heat_carriers_along_the_worst_direction": {"median_speed_km_per_s": 1.1, "median_lifetime_ps": 19, "percent_of_heat_capacity_that_carries_half_the_heat": 0.32}, "frequency_below_which_heat_is_carried_cm-1": {"50%": 34, "90%": 108}, "percent_of_heat_by_frequency_cm-1": {"0 to 20": 15, "20 to 40": 45, "40 to 60": 20, "60 to 80": 6, "80 to 100": 3, "100 to 120": 2, "120 to 140": 2, "140 to 160": 2, "160 to 180": 1, "over 180": 5}, "percent_of_heat_by_branch": {"1": 27, "2": 29, "3": 26, "4": 3, "5": 1, "6": 1, "7 to 36": 12}, "modes_that_carry_the_most_heat": [{"branch": 3, "at": "q = (1/9, 0, 0)", "equivalent_wavevectors": 2, "frequency_cm-1": 30, "speed_km_per_s": 4.8, "lifetime_ps": 26, "percent_of_heat": 2.3}, {"branch": 2, "at": "q = (0, 1/9, 0)", "equivalent_wavevectors": 2, "frequency_cm-1": 15, "speed_km_per_s": 2.9, "lifetime_ps": 62, "percent_of_heat": 1.9}, {"branch": 3, "at": "q = (1/9, 0, 1/9)", "equivalent_wavevectors": 2, "frequency_cm-1": 28, "speed_km_per_s": 4.5, "lifetime_ps": 27, "percent_of_heat": 1.7}, {"branch": 3, "at": "q = (0, 1/9, 1/9)", "equivalent_wavevectors": 2, "frequency_cm-1": 24, "speed_km_per_s": 3.4, "lifetime_ps": 40, "percent_of_heat": 1.5}, {"branch": 3, "at": "q = (0, 1/9, 0)", "equivalent_wavevectors": 2, "frequency_cm-1": 23, "speed_km_per_s": 3.8, "lifetime_ps": 27, "percent_of_heat": 1.4}, {"branch": 2, "at": "q = (1/9, 1/9, 1/9)", "equivalent_wavevectors": 2, "frequency_cm-1": 22, "speed_km_per_s": 3.0, "lifetime_ps": 47, "percent_of_heat": 1.3}, {"branch": 3, "at": "q = (1/9, 0, −1/9)", "equivalent_wavevectors": 2, "frequency_cm-1": 34, "speed_km_per_s": 4.7, "lifetime_ps": 18, "percent_of_heat": 1.2}, {"branch": 3, "at": "q = (0, 0, 1/9)", "equivalent_wavevectors": 2, "frequency_cm-1": 14, "speed_km_per_s": 2.6, "lifetime_ps": 51, "percent_of_heat": 1.2}], "heat_capacity_weighted_anharmonic_linewidth_percent_of_frequency": 2.0, "cubic_forces_at_classical_thermal_displacements_percent_of_harmonic": 16, "four_phonon_percent_of_heat_carrying_phonons_scattering": 8, "tunnelling_percent_of_conductivity": 5}, "ground_state": {"method": "r²SCAN+rVV10", "program": "dft", "energy_above_hull_meV_per_atom": 5, "magnetic_order": "none"}, "notes_on_the_results": {"notes": ["The direction of the lowest principal value lies 4° from the normal to a and b.", "The conductivity would be 9% higher without four-phonon scattering, and 2% lower in the relaxation-time approximation.", "Our own correction for the longest sound waves, which phono3py's mesh samples poorly, gives 11% of the conductivity.", "The grains' walls are taken to scatter every phonon. The conductivity in grains includes 0.12 W/(m K) of tunnelling, which was calculated again with the walls' scattering added to the modes' widths. The values by axis within one grain include tunnelling.", "Tunnelling isn't calculated again for the mean values without four-phonon scattering and with one isotope of each element, but is held at 0.11 W/(m K).", "By the fitted force constants, the lowest optical mode at Γ is 70 cm⁻¹, with 82% of its kinetic energy on Se (60% on Se2 and 22% on Se1); and the lowest mode of the waves that double the cell, at q = (0, 0, 1/2), is 16 cm⁻¹, with 46% of its kinetic energy on Se (29% on Se1 and 17% on Se2), 25% on S (13% on S1 and 12% on S2), 18% on Sc and 11% on P. Under 40 cm⁻¹ the fit can be off by tens of cm⁻¹, and can hide a weak instability. A mode can be low because its atoms are heavy, so these shares needn't show which atom is held most loosely.", "A separate calculation of its harmonic spectrum, by frozen waves, found no imaginary mode at its own wavevectors."]}, "run_times": {"this_property": ["Drawing of randomly displaced supercells: 2 s on 4 vCPUs (AMD EPYC).", "r²SCAN+rVV10 single point, 146 runs: from 5 s (48 atoms, 4 k-points) to 54 s (60 atoms, 12 k-points) on 16 vCPUs, summing to 39 min.", "r²SCAN DFPT permittivity and Born charges with their ground state (12 atoms, 60 k-points, further k-points of its own for the field's response): 34 s on 16 vCPUs (Intel Xeon).", "phono3py and FourPhonon, phonon Boltzmann transport with three-phonon scattering and randomly sampled four-phonon processes, after a fit of force constants to given forces (12 atoms, 729 three-phonon q-points): 8.9 min on 16 vCPUs (AMD EPYC).", "Together these used 13 vCPU-hours."]}}